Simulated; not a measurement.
{"film": "hydrogenated amorphous silicon carbonitride (SiCN:H) with 21% H", "gas": "HCl", "method": "Plane-wave PAW DFT in VASP 6.6.1, at Γ, in fixed periodic cells with one neutral molecule or atom of the gas. The learned potential PET-MAD-S 1.6, with D3, proposed the sites and paths, and chose the optimiser's steps. Any structure here was then relaxed on r²SCAN+rVV10's own forces, with a cutoff of 400 eV and VASP's standard PAW datasets for most non-metals. Those settings also gave the vibrations, and leave multiple bonds such as N₂'s about 1% too long. Energies are single points at those structures, with more accurate datasets and a cutoff of 600 eV, in r²SCAN+rVV10, rev-vdW-DF2, PBE0-D3(BJ) and r²SCAN. The last lacks long-range dispersion, and any of them may prefer another site or path than the first's. Spin is assumed to be absent. Energies have no zero-point or thermal term, unless they say so.", "cells": "The film is modelled by 5 periodic cells, with no surface, which were chosen from 12 for a low energy and a wide gap. Each was built from chosen groups, with no dangling bond, by Wooten, Winer and Weaire's bond switching on our own rough springs, at a chosen 2.35 g/cm³, so its chemistry is assumed, and a deposited film has more defects. The learned potential PET-MAD-S 1.6 then relaxed each, with or without a brief anneal, and kept whichever of 60 or more local disturbances lowered it, and r²SCAN+rVV10 relaxed it to zero stress. Relaxing them broke a few bonds in four of the five, so their gaps may be those of defects. This case tried 5 of them, with their atoms relaxed again in VASP.", "check_against_measurements": "This case has no verdict of its own. r²SCAN+rVV10's medians, with zero-point energy, were compared with measurements by marks that were set beforehand. Plain, melt-quenched amorphous SiO₂ passes, against silica glass. For He, Ne, H₂, O₂, Ar and N₂ the barriers to diffusion are off by 0.11 eV (14%) on average, and the permeabilities, at 200 to 1,000 °C, by a factor of 5. With Kr too, the permeabilities' activation energies are off by 0.16 eV (19%). Ar's barriers are too high, and O₂'s and N₂'s too low. SiO₂ of ordinary density that was built by bond switching is too open: its permeabilities are about 30 times too high, and their activation energies just miss their mark of 25%. A looser set of four barriers to diffusion, whose real films may differ from these cells, is off by 44%, and misses its mark of 35%. He's in amorphous ZrSiO₄ is within 1%, and water's is too low by under 10% in SiO₂ and by about a quarter in porous SiCOH, but H₂'s in hydrogenated carbon is six times too high. Against membranes that probably have pores or defects, with no mark, the activation energies of He and H₂ in SiC:H are six to eight times too high, and in the most methylated SiCOH, He's is about 20% too high and CO₂'s a third of the measured one. So a deposited film may pass a gas far more easily than these cells do.", "known_errors": "These are of the barrier to permeation in r²SCAN+rVV10, with percentages of the values' mean size. A case's cells scatter by 0.42 eV (37%) on average, as a standard deviation, so a median of five is itself rough. In cells of 22 films, nearly all of light elements, eight k-points or single points in a second code (our DFT code) each moved it by under 0.01 eV (under 1%) on average. Relaxing at the final settings moved it by 0.02 eV (1%), mostly through one cell that fell by a fifth. In the learned potential, eight copies of the cell with one molecule lowered it by 0.04 eV (3%) on average, and by up to 0.12 eV, in the 20 that converged. A harder search from another seed gave the same value, to 0.03 eV, in 24 of 28 cells, a lower one in two, a higher one in one, and no path in one. ", "film_alone": {"atoms_in_a_cell": {"Si": 46, "N": 32, "C": 26, "H": 28}, "density_g_per_cm3": 2.45, "median_gap_at_Γ_eV": {"r²SCAN+rVV10": 1.91, "rev-vdW-DF2": 1.65, "PBE0-D3(BJ)": 3.42, "r²SCAN": 1.92}}, "definitions": "A cell's path is the lowest that was found on which the gas can go on without end, in any one direction, through the periodic film. A window is a narrow place between two voids, and a top is a maximum of the energy along a path. The barrier to permeation is the highest top's energy minus the free gas's, and is negative where the whole path lies below that. The barrier to diffusion is that top's energy minus the cell's lowest site's, for a gas that has come to equilibrium among the sites. The gas has to stay whole, with no new covalent bond, though it may bind to a metal's ion, and H₂O, NH₃, HF and H₂ to any cation. Nothing here includes pinholes, cracks, grain boundaries, pores wider than a cell or transport after a reaction, any of which can carry far more in a real film. The potential searched the windows, dropping any hop in which the gas reacts, and it alone shows that a path joins up. DFT converged those of its tops that could be the highest, and their rivals, and then relaxed to both sides of the highest. A ring is a loop of the film's bonds at that top. The gas is followed in straight lines from the top to the minima on both sides, and may cross the smallest ring well before or after the top, which counts only if that ring is still whole. A larger ring is also named if one was found around the gas at the top. A top's lowest vibration is taken for the one along the path, and is left out. The gas's vibrations are harmonic, with the film held. One whose force constant is negative or under 0.05 eV/Å² is listed as soft, and is raised to that wherever it's used. The film's strain energy is that of its atoms as they stand, with the gas taken away, minus the relaxed film's. Two of the film's atoms count as bonded up to 0.33 Å beyond their covalent radii's sum, but not a metal to a metal, Si or Ge, nor two cations that only share an edge. A bond is listed as broken or made only if their distance also changes by more than 0.5 Å.", "cells_with_a_value": 1, "doubts": ["Some of these results are doubtful; see the notes after them."], "median_barrier_to_permeation_eV": {"r²SCAN+rVV10": 0.84, "rev-vdW-DF2": 0.9, "PBE0-D3(BJ)": 0.74, "r²SCAN": 1.13}, "methods_with_dispersion_agree_on_that": {"on_the_sign": true, "spread_eV": 0.16, "as_a_percent_of_r²SCAN+rVV10's": 19}, "median_barrier_to_diffusion_eV": {"r²SCAN+rVV10": 1.48, "rev-vdW-DF2": 1.55, "PBE0-D3(BJ)": 1.41, "r²SCAN": 1.48}, "r²SCAN+rVV10's_medians_with_the_gas's_zero-point_energy_eV": {"permeation": 0.88, "diffusion": 1.48}, "rough_permeability": {"about": "By transition-state theory at each cell's highest top alone: (kT/h) × (q_top/q_gas) × exp(−E/kT) × L²/(3V) ÷ RT. E is the barrier to permeation with no zero-point energy, L the path's repeat and V the cell's volume. q_top is the partition function of the gas's vibrations there, less the lowest, and q_gas the free ideal gas's in a unit volume, both from the bottoms of their wells. Every method takes r²SCAN+rVV10's vibrations. For a dilute gas, the flux through a film is this times the difference in pressure, divided by the thickness. It leaves out other paths and tops, tunnelling, the film's own motion and any change in the film on heating. It's therefore uncertain by a power of ten at best, and by many where the barrier is high, the film is cold or the cells differ. At 25 °C the median cell's lowest site would be half full at about 1e2 Pa, above which the gas isn't dilute and this may not hold.", "median_log10_of_mol_per_m_s_Pa": {"25 °C": {"r²SCAN+rVV10": -30.0, "rev-vdW-DF2": -31.1, "PBE0-D3(BJ)": -28.4, "r²SCAN": -35.0}, "200 °C": {"r²SCAN+rVV10": -24.6, "rev-vdW-DF2": -25.3, "PBE0-D3(BJ)": -23.6, "r²SCAN": -27.7}, "400 °C": {"r²SCAN+rVV10": -21.7, "rev-vdW-DF2": -22.2, "PBE0-D3(BJ)": -21.0, "r²SCAN": -24.0}}, "r²SCAN+rVV10's_in_each_cell": {"25 °C": [-30.0], "200 °C": [-24.6], "400 °C": [-21.7]}}, "by_cell": {"cell 5": {"search": "The potential tried 71 windows and relaxed 12 hops among 25 sites, in 14,434 force calls. The path repeats after 11.3 Å. DFT was run at 1 of its 5 tops, and at 1 of rival paths.", "highest_top": {"energy_above_the_free_gas_eV": {"r²SCAN+rVV10": 0.84, "rev-vdW-DF2": 0.9, "PBE0-D3(BJ)": 0.74, "r²SCAN": 1.13}, "r²SCAN+rVV10": {"it_is": "a converged saddle", "zero-point_energy_above_the_free_gas's_eV": 0.05, "gas's_wavenumbers_per_cm": [110, 240, 450, 480, 2420], "gas's_bonds_Å": [1.314], "nearest_contacts_Å": "H···H 1.42, Cl···H 2.22, Cl···H 2.54, H···Si 2.56, Cl···N 2.78, H···C 2.93", "gas's_Bader_charge": -0.05, "from_its_centre_to_the_untouched_film's_nearest_atom_Å": 1.77, "film's_largest_move_Å": "H 0.64", "film's_strain_energy_eV": 0.63, "film's_bonds_changed": "none", "gas's_atoms_from_its_centre_Å": "Cl -0.03 -0.02 -0.01; H 0.89 0.82 0.42", "film's_atoms_within_4_Å_of_that_centre": "H 0.24 -0.54 2.13; H -1.65 0.18 -1.95; H 1.90 1.76 0.72; N -1.00 0.73 -2.51; H -1.60 -2.18 1.29; C 0.77 -1.39 2.54; Si -0.63 2.33 -2.08; Si 2.03 -2.26 1.45; N 1.46 -3.10 -0.01; H 1.29 0.01 -3.17; C 0.07 3.43 -0.64; H 3.15 -1.35 0.95; C -1.54 -3.13 0.73; N -2.81 -1.50 -1.71; Si 1.76 3.22 0.36; H -3.57 0.78 -0.67; Si -0.08 0.03 -3.73; H 1.42 -0.97 3.34"}}, "barrier_to_diffusion_eV": {"r²SCAN+rVV10": 1.48, "rev-vdW-DF2": 1.55, "PBE0-D3(BJ)": 1.41, "r²SCAN": 1.48}, "the_step_across_that_top_in_r²SCAN+rVV10": {"gas's_move_Å": 4.9, "film's_largest_move_Å": 0.4, "smallest_ring_found_that_the_gas_passes_through": "Si₁₀C₆N₄", "top_above_the_minima_on_its_two_sides,_at_the_relaxations'_settings_eV": [0.88, 1.02]}}}, "notes_on_the_results": {"doubts": ["The gas broke up or bonded to the film in 441 of the learned potential's 786 relaxations to a site, and in r²SCAN+rVV10's runs at 1 of 13 sites and tops. Those runs are left out. Many starts force it into tight places, so that share isn't a likelihood. Such a reaction could hold it more tightly, or carry it through in another form. A path also has to go round any hop in which it reacts, which can make the barrier far higher.", "There is no value in cells 1, 2, 3 and 4. The learned potential found no endless path on which the gas that it was shown stays whole, so DFT had none to try.", "A cell with no path may be one of the higher ones, which would leave the medians too low.", "At cell 5's lowest site, the film has settled 0.32 eV below its first form, even with the gas taken out, so that energy counts from the settled film."]}, "run_times": ["r²SCAN+rVV10 relaxation and vibrations of the free gas, in VASP (2 atoms): 303 s on 16 vCPUs (Intel Xeon).", "single points in r²SCAN+rVV10, then rev-vdW-DF2, then r²SCAN, then PBE0-D3(BJ), in VASP, 14 runs (2 to 134 atoms): 176 to 1,603 s each on 16 vCPUs (AMD EPYC, Intel Xeon).", "r²SCAN+rVV10 relaxation of the film alone, in VASP, 8 runs (132 atoms): 229 to 448 s each on 16 vCPUs (AMD EPYC, Intel Xeon).", "the search for sites and paths with the learned potential PET-MAD-S 1.6, 5 runs (134 atoms): 1,157 to 3,208 s each on 16 vCPUs (AMD EPYC, Intel Xeon).", "r²SCAN+rVV10 relaxation of the gas at a site, in VASP, 11 runs (134 atoms): 125 to 793 s each on 16 vCPUs (AMD EPYC, Intel Xeon).", "single points in r²SCAN+rVV10, in VASP, 6 runs (132 atoms): 243 to 380 s each on 16 vCPUs (AMD EPYC, Intel Xeon).", "r²SCAN+rVV10 vibrations of the gas in the held film, in VASP, 6 runs (134 atoms): 677 to 859 s each on 16 vCPUs (AMD EPYC, Intel Xeon).", "r²SCAN+rVV10 search for the saddle at a top, in VASP, 2 runs (134 atoms): 883 to 1,047 s each on 16 vCPUs (AMD EPYC).", "r²SCAN+rVV10 relaxations from both sides of the highest top, in VASP (134 atoms): 1,279 s on 16 vCPUs (Intel Xeon)."]}